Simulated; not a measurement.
{"material": "amorphous Sr₀.₈La₀.₂O₀.₈N₀.₂ on monolayer MoS₂", "family": "amorphous insulators on monolayer channels", "design": {"channel": "MoS2", "host": "Sr", "guest": "La", "share": 0.2, "nitrogen": 0.2}, "what": "one periodic stack of partly crystallised Sr₀.₈La₀.₂O₀.₈N₀.₂ and monolayer MoS₂, with two interfaces", "formula": "La11Mo12Sr44H8N11O48S24", "method": "A stack is periodic, with one perfect trigonal prismatic sheet of 12 formula units between the two faces of a film of the insulator. The film was melted and quenched alone by the learned potential PET-MAD, with every mass set to 25 u, and four hydrogens on each face, which extra anions balance (two H₂O in an oxide). Restraints kept it within 21 Å, the anions apart, and each hydrogen on an anion near its face. That potential, with D3's dispersion, laid the sheet on the film and set the stack's height. Then r²SCAN+rVV10 relaxed its atoms for up to about eight steps at Γ, and r²SCAN at one other k-point lined up the sheet and the film's middle by the potentials at their atoms. The insulator's edges are medians over 6 cells of the glass alone, which PET-MAD quenched and r²SCAN relaxed. They are from PBE0 with 1/ε∞ of exact exchange, in one snapshot of PET-MAD's zero-point and 300 K vibrations. The sheet is cut from the 2H crystal, as r²SCAN+rVV10 relaxes that. Its edges are the free sheet's in HSE06, each moved as spin–orbit coupling moves r²SCAN's. The code is our DFT code, but for the crystal, the spin–orbit shifts and the glass's ε∞, which are VASP's.", "check_against_measurements": {"summary": "This method failed its check, against 20 barriers for holes by photoemission on MoS₂ and WS₂ of one or more layers. A change of insulator was 1.31 eV off (root mean square), where 0.5 was allowed and predicting no change gives 1.28. The values were 1.0 eV off, and the worst, one each of TiO₂ and ZnO, 2.5 eV. Three changes of channel on silica were 0.95 eV off, against 0.57. Six conduction edges by internal photoemission were from 0.4 eV too low to 1.4 eV too high. These figures are from before hydrogen was tethered to the anions in the melt. The channel's gap, which the barrier for electrons subtracts, is unchecked, as are the density, the permittivity and the bonds.", "properties": {}}, "caveats": ["The barriers rest on the dipoles of the film's faces, which the potential and the assumed amount of hydrogen set, and the standard errors leave that out. The potential feels no long-range field, and nothing keeps a film unpolarised. So a stack's barriers are for the film's middle, between faces whose own can differ by 2 eV. An insulator that is grown on a sheet may meet it quite differently, and its screening of the sheet's gap isn't included.", "A stack has a gap if r²SCAN gives it over 0.3 eV at its one k-point. The others are averaged in, and the mean is unsound if they are the majority.", "By our own rule, a cell is partly crystallised if its cations' strongest Bragg peak is over half a perfect crystal's. Glassy ones have 0.15 to 0.4 of it, and some lie between.", "The hybrid's gaps of these glasses can miss those of real films by about 2 eV either way. Silica's is 9.9 eV against a measured 8.9 (Afanas'ev and Stesmans, 2000).", "The quick quench leaves defects in some films, such as molecules of water, or silicon with under four anions."], "caution": "Some of these results are doubtful; see the notes after them.", "this_stack": {"electron_barrier_ev": null, "hole_barrier_ev": null, "r2scan_gap_at_one_k_point_ev": 0.044}, "mean_of_all_stacks": {"electron_barrier_ev": null, "hole_barrier_ev": null, "percent_with_a_gap": 0.0}, "partly_crystallised": true, "strongest_bragg_peak_of_the_cations": 0.935, "closest_pair_across_without_hydrogen": {"atoms": "S–O", "angstrom": 2.89}, "hydrogens_on_no_anion": 0, "oxygens_with_two_or_more_hydrogens": 0, "quench_ps": 16.2, "structure_from_learned_potential": {"lattice_angstrom": [[11.0, 0.0, 0.0], [-5.5, 9.526, 0.0], [0.0, 0.0, 27.179]], "sites_fractional": [["Mo", 0.1822, 0.6385, 0.0584], ["S", 0.8502, 0.3045, 0.001], ["S", 0.8473, 0.3022, 0.1158], ["Mo", 0.3487, 0.9676, 0.057], ["S", 0.0149, 0.637, 0.0014], ["S", 0.0157, 0.6372, 0.1163], ["Mo", 0.1808, 0.1352, 0.0582], ["S", 0.8495, 0.8021, 0.0017], ["S", 0.8493, 0.8034, 0.1165], ["Mo", 0.3484, 0.4708, 0.0584], ["S", 0.0139, 0.1367, 0.0013], ["S", 0.0136, 0.1343, 0.1154], ["Mo", 0.5158, 0.8035, 0.0579], ["S", 0.1805, 0.4706, 0.0021], ["S", 0.182, 0.4711, 0.1151], ["Mo", 0.5166, 0.3017, 0.0579], ["S", 0.1801, 0.9677, 0.0011], ["S", 0.1842, 0.9698, 0.1155], ["Mo", 0.683, 0.6364, 0.0591], ["S", 0.3498, 0.3032, 0.0016], ["S", 0.3488, 0.3048, 0.1141], ["Mo", 0.848, 0.9678, 0.0583], ["S", 0.5152, 0.635, 0.0018], ["S", 0.5148, 0.6369, 0.1159], ["Mo", 0.6844, 0.1356, 0.0571], ["S", 0.3487, 0.8015, 0.9999], ["S", 0.3503, 0.8044, 0.1148], ["Mo", 0.8493, 0.4702, 0.0588], ["S", 0.5166, 0.1357, 0.9998], ["S", 0.5172, 0.1316, 0.1128], ["Mo", 0.0146, 0.8023, 0.059], ["S", 0.6833, 0.4702, 0.0015], ["S", 0.6815, 0.4682, 0.1161], ["Mo", 0.0138, 0.3024, 0.0588], ["S", 0.6835, 0.9686, 0.0004], ["S", 0.6827, 0.9699, 0.1151], ["O", 0.1437, 0.8795, 0.4693], ["La", 0.7724, 0.9186, 0.7088], ["Sr", 0.6317, 0.0644, 0.3428], ["Sr", 0.5468, 0.4714, 0.4858], ["Sr", 0.6613, 0.6952, 0.5963], ["Sr", 0.5619, 0.7905, 0.8263], ["O", 0.9848, 0.42, 0.8273], ["Sr", 0.8679, 0.1495, 0.8276], ["Sr", 0.624, 0.3955, 0.6697], ["O", 0.3266, 0.6956, 0.4362], ["Sr", 0.7332, 0.288, 0.4492], ["O", 0.9244, 0.7591, 0.587], ["O", 0.2742, 0.3911, 0.9007], ["O", 0.4354, 0.9124, 0.5483], ["O", 0.4614, 0.2459, 0.2032], ["La", 0.2186, 0.1594, 0.2144], ["Sr", 0.1805, 0.5102, 0.2304], ["La", 0.8462, 0.5119, 0.5567], ["N", 0.4798, 0.5199, 0.7999], ["Sr", 0.8385, 0.17, 0.2303], ["Sr", 0.2294, 0.4683, 0.8225], ["O", 0.2947, 0.7333, 0.8345], ["Sr", 0.5863, 0.7674, 0.4159], ["Sr", 0.1801, 0.8477, 0.5593], ["O", 0.4766, 0.2122, 0.4715], ["La", 0.411, 0.2881, 0.7842], ["O", 0.4067, 0.6241, 0.6177], ["N", 0.8786, 0.1341, 0.3195], ["O", 0.1028, 0.2653, 0.2237], ["Sr", 0.2942, 0.0664, 0.6727], ["Sr", 0.8858, 0.813, 0.4849], ["O", 0.7955, 0.8703, 0.7852], ["N", 0.3666, 0.9881, 0.3581], ["N", 0.9996, 0.6814, 0.7649], ["N", 0.5161, 0.5106, 0.3941], ["O", 0.7764, 0.2642, 0.5454], ["O", 0.4152, 0.2172, 0.866], ["N", 0.5451, 0.12, 0.6523], ["La", 0.3977, 0.9975, 0.8574], ["Sr", 0.0739, 0.6245, 0.4515], ["O", 0.8069, 0.6036, 0.8706], ["O", 0.3472, 0.0279, 0.7695], ["O", 0.5981, 0.4402, 0.5807], ["Sr", 0.5109, 0.1763, 0.5601], ["Sr", 0.4357, 0.2483, 0.377], ["O", 0.2138, 0.8064, 0.6554], ["O", 0.1779, 0.4997, 0.7256], ["Sr", 0.1334, 0.2279, 0.3155], ["O", 0.1559, 0.8994, 0.8673], ["Sr", 0.998, 0.0312, 0.596], ["Sr", 0.3042, 0.7374, 0.3384], ["O", 0.521, 0.8392, 0.7197], ["La", 0.1085, 0.2522, 0.7073], ["Sr", 0.1166, 0.9273, 0.3762], ["Sr", 0.0334, 0.3224, 0.5234], ["O", 0.6228, 0.7337, 0.5093], ["O", 0.2921, 0.403, 0.509], ["Sr", 0.1841, 0.1335, 0.9057], ["Sr", 0.3669, 0.6585, 0.5241], ["Sr", 0.3812, 0.0263, 0.2658], ["Sr", 0.2645, 0.7719, 0.7477], ["O", 0.1002, 0.5875, 0.5442], ["O", 0.0762, 0.9604, 0.2719], ["Sr", 0.4702, 0.5467, 0.3088], ["O", 0.892, 0.4866, 0.6575], ["Sr", 0.8045, 0.8834, 0.3096], ["Sr", 0.8123, 0.2171, 0.6332], ["Sr", 0.6406, 0.353, 0.2663], ["Sr", 0.4426, 0.5811, 0.7098], ["O", 0.6626, 0.0319, 0.437], ["Sr", 0.7383, 0.6189, 0.7846], ["Sr", 0.5328, 0.4742, 0.8966], ["N", 0.0737, 0.2859, 0.6245], ["O", 0.6126, 0.0337, 0.829], ["Sr", 0.2557, 0.4416, 0.4153], ["Sr", 0.0531, 0.9545, 0.7956], ["O", 0.0241, 0.9819, 0.6926], ["La", 0.4769, 0.8881, 0.6342], ["O", 0.1769, 0.1752, 0.4001], ["Sr", 0.9193, 0.1045, 0.4164], ["O", 0.7263, 0.9498, 0.6199], ["Sr", 0.2156, 0.1404, 0.4872], ["O", 0.364, 0.3206, 0.6915], ["O", 0.0188, 0.6726, 0.3412], ["O", 0.6562, 0.7361, 0.8968], ["Sr", 0.9529, 0.4012, 0.3404], ["La", 0.0144, 0.728, 0.2599], ["O", 0.5594, 0.7992, 0.3283], ["N", 0.9562, 0.0652, 0.5086], ["La", 0.9193, 0.4376, 0.749], ["Sr", 0.5943, 0.1054, 0.7452], ["Sr", 0.3278, 0.3606, 0.597], ["Sr", 0.7024, 0.9934, 0.5234], ["O", 0.6251, 0.135, 0.2591], ["N", 0.2155, 0.4841, 0.3189], ["O", 0.2558, 0.1005, 0.5826], ["O", 0.7165, 0.6716, 0.6879], ["O", 0.7344, 0.6302, 0.2674], ["O", 0.9523, 0.0237, 0.8745], ["O", 0.7011, 0.3383, 0.358], ["Sr", 0.7716, 0.5834, 0.3819], ["La", 0.0496, 0.659, 0.8572], ["Sr", 0.1468, 0.545, 0.634], ["Sr", 0.4041, 0.9565, 0.4491], ["N", 0.8178, 0.5492, 0.4759], ["O", 0.3645, 0.263, 0.2868], ["O", 0.1614, 0.2163, 0.7914], ["O", 0.9169, 0.4474, 0.2413], ["O", 0.9933, 0.3695, 0.4311], ["O", 0.6701, 0.3634, 0.7551], ["N", 0.232, 0.7662, 0.2416], ["O", 0.8514, 0.8447, 0.3943], ["La", 0.9651, 0.7346, 0.6759], ["O", 0.857, 0.175, 0.7286], ["H", 0.3022, 0.7914, 0.2132], ["H", 0.5002, 0.2372, 0.1726], ["H", 0.7087, 0.6398, 0.2342], ["H", 0.8991, 0.4488, 0.2064], ["H", 0.8752, 0.9347, 0.8854], ["H", 0.2467, 0.4247, 0.929], ["H", 0.7943, 0.677, 0.886], ["H", 0.6715, 0.7839, 0.9277]]}, "structure_after_r2scan": {"lattice_angstrom": [[11.0, 0.0, 0.0], [-5.5, 9.526, 0.0], [0.0, 0.0, 27.179]], "sites_fractional": [["Mo", 0.1887, 0.6302, 0.0586], ["S", 0.8528, 0.2882, 0.001], ["S", 0.8502, 0.2864, 0.1155], ["Mo", 0.3517, 0.9468, 0.0578], ["S", 0.0172, 0.6198, 0.0007], ["S", 0.0163, 0.6186, 0.1171], ["Mo", 0.1765, 0.1128, 0.0581], ["S", 0.8521, 0.7845, 0.0009], ["S", 0.8514, 0.7851, 0.117], ["Mo", 0.3509, 0.454, 0.0581], ["S", 0.0148, 0.1173, 0.0008], ["S", 0.0149, 0.1155, 0.1167], ["Mo", 0.5163, 0.7875, 0.0581], ["S", 0.1798, 0.4536, 0.0033], ["S", 0.1824, 0.4543, 0.1143], ["Mo", 0.5292, 0.2899, 0.058], ["S", 0.1839, 0.9498, 0.0014], ["S", 0.1864, 0.9514, 0.1161], ["Mo", 0.6887, 0.6179, 0.0589], ["S", 0.3532, 0.2838, 0.0026], ["S", 0.3518, 0.2852, 0.1123], ["Mo", 0.854, 0.9518, 0.0585], ["S", 0.519, 0.6188, 0.0022], ["S", 0.5188, 0.62, 0.1153], ["Mo", 0.6866, 0.118, 0.0571], ["S", 0.3529, 0.786, 0.9993], ["S", 0.3544, 0.7875, 0.1169], ["Mo", 0.849, 0.4548, 0.0585], ["S", 0.5181, 0.1167, 0.0001], ["S", 0.5206, 0.1146, 0.1132], ["Mo", 0.0167, 0.7839, 0.0591], ["S", 0.6877, 0.4551, 0.9999], ["S", 0.6869, 0.4538, 0.1173], ["Mo", 0.0133, 0.2782, 0.0589], ["S", 0.6859, 0.9509, 0.0005], ["S", 0.686, 0.9524, 0.1156], ["O", 0.1436, 0.8866, 0.4686], ["La", 0.7707, 0.9245, 0.709], ["Sr", 0.6335, 0.0752, 0.3436], ["Sr", 0.5466, 0.4771, 0.4869], ["Sr", 0.6606, 0.701, 0.5965], ["Sr", 0.562, 0.795, 0.8266], ["O", 0.9855, 0.4254, 0.8276], ["Sr", 0.8681, 0.1546, 0.8284], ["Sr", 0.6229, 0.4022, 0.6697], ["O", 0.3265, 0.7012, 0.4348], ["Sr", 0.7327, 0.294, 0.4503], ["O", 0.9227, 0.765, 0.5855], ["O", 0.2762, 0.3936, 0.902], ["O", 0.4341, 0.9187, 0.5462], ["O", 0.4566, 0.2308, 0.2023], ["La", 0.2166, 0.166, 0.2138], ["Sr", 0.1733, 0.5171, 0.2274], ["La", 0.8459, 0.5175, 0.5577], ["N", 0.4797, 0.5255, 0.8002], ["Sr", 0.8373, 0.1771, 0.23], ["Sr", 0.2293, 0.4726, 0.8236], ["O", 0.294, 0.7374, 0.8344], ["Sr", 0.5854, 0.7745, 0.4163], ["Sr", 0.1793, 0.8534, 0.56], ["O", 0.4757, 0.2176, 0.4698], ["La", 0.4102, 0.2914, 0.7841], ["O", 0.4055, 0.628, 0.6166], ["N", 0.879, 0.141, 0.3193], ["O", 0.1007, 0.2729, 0.2232], ["Sr", 0.2934, 0.072, 0.673], ["Sr", 0.8839, 0.8172, 0.4864], ["O", 0.7948, 0.8744, 0.7856], ["N", 0.3672, 0.9931, 0.3579], ["N", 0.9998, 0.6852, 0.7651], ["N", 0.5128, 0.5133, 0.3927], ["O", 0.7756, 0.2691, 0.5441], ["O", 0.4158, 0.2221, 0.8662], ["N", 0.5439, 0.1265, 0.6516], ["La", 0.397, 0.9999, 0.8564], ["Sr", 0.0732, 0.6306, 0.4522], ["O", 0.8056, 0.6096, 0.871], ["O", 0.3478, 0.033, 0.7701], ["O", 0.5966, 0.446, 0.5794], ["Sr", 0.5104, 0.1826, 0.5607], ["Sr", 0.4364, 0.2552, 0.3771], ["O", 0.2123, 0.8122, 0.6544], ["O", 0.1787, 0.5055, 0.7251], ["Sr", 0.1344, 0.2369, 0.3154], ["O", 0.1549, 0.9052, 0.8671], ["Sr", 0.9972, 0.0349, 0.5975], ["Sr", 0.3005, 0.7423, 0.3399], ["O", 0.5198, 0.844, 0.7195], ["La", 0.1092, 0.2594, 0.7082], ["Sr", 0.1123, 0.933, 0.3783], ["Sr", 0.0324, 0.3296, 0.5241], ["O", 0.6216, 0.7393, 0.5083], ["O", 0.2906, 0.4085, 0.5077], ["Sr", 0.1841, 0.1354, 0.904], ["Sr", 0.3658, 0.6636, 0.5247], ["Sr", 0.3785, 0.0288, 0.265], ["Sr", 0.2648, 0.7764, 0.7477], ["O", 0.101, 0.5926, 0.5433], ["O", 0.0786, 0.969, 0.2715], ["Sr", 0.4684, 0.5529, 0.3069], ["O", 0.8906, 0.493, 0.6561], ["Sr", 0.8019, 0.8878, 0.3094], ["Sr", 0.8105, 0.2222, 0.6334], ["Sr", 0.637, 0.3578, 0.2648], ["Sr", 0.4425, 0.5866, 0.7097], ["O", 0.6618, 0.0361, 0.4366], ["Sr", 0.7384, 0.6237, 0.7844], ["Sr", 0.5341, 0.4772, 0.8956], ["N", 0.0723, 0.2899, 0.6238], ["O", 0.6134, 0.0373, 0.8283], ["Sr", 0.2536, 0.4462, 0.4165], ["Sr", 0.0516, 0.9593, 0.7953], ["O", 0.0228, 0.9866, 0.6923], ["La", 0.4759, 0.893, 0.6341], ["O", 0.1765, 0.1816, 0.3992], ["Sr", 0.9182, 0.1102, 0.4171], ["O", 0.7239, 0.9542, 0.619], ["Sr", 0.2173, 0.1473, 0.4879], ["O", 0.3626, 0.326, 0.691], ["O", 0.0214, 0.6797, 0.343], ["O", 0.6522, 0.7386, 0.8984], ["Sr", 0.9503, 0.4089, 0.3409], ["La", 0.0146, 0.7343, 0.2622], ["O", 0.5575, 0.8045, 0.3285], ["N", 0.956, 0.0712, 0.5085], ["La", 0.9182, 0.4416, 0.7491], ["Sr", 0.5943, 0.1108, 0.7451], ["Sr", 0.3268, 0.3657, 0.5972], ["Sr", 0.6992, 0.9989, 0.5246], ["O", 0.6244, 0.1401, 0.2598], ["N", 0.2144, 0.4946, 0.3172], ["O", 0.2549, 0.1062, 0.5815], ["O", 0.7149, 0.677, 0.6873], ["O", 0.7344, 0.6371, 0.2688], ["O", 0.9496, 0.0274, 0.8759], ["O", 0.6977, 0.3424, 0.3568], ["Sr", 0.7719, 0.5896, 0.3818], ["La", 0.0483, 0.6626, 0.8568], ["Sr", 0.1469, 0.5521, 0.6347], ["Sr", 0.404, 0.9615, 0.4513], ["N", 0.8167, 0.5556, 0.475], ["O", 0.3664, 0.2766, 0.2854], ["O", 0.1601, 0.2209, 0.7922], ["O", 0.913, 0.4521, 0.24], ["O", 0.9928, 0.3745, 0.4299], ["O", 0.6687, 0.3691, 0.7542], ["N", 0.2298, 0.771, 0.2421], ["O", 0.8495, 0.8507, 0.3938], ["La", 0.9636, 0.7398, 0.6761], ["O", 0.857, 0.1805, 0.7287], ["H", 0.3122, 0.7939, 0.2188], ["H", 0.4971, 0.2096, 0.1744], ["H", 0.7126, 0.6476, 0.2351], ["H", 0.8965, 0.4607, 0.2054], ["H", 0.8731, 0.9351, 0.8843], ["H", 0.2465, 0.429, 0.9291], ["H", 0.7941, 0.6833, 0.8865], ["H", 0.6707, 0.7946, 0.9275]]}, "definitions": "The barrier for holes is the channel's valence edge less the insulator's, and that for electrons is the insulator's conduction edge less the channel's. By our own rule, the glass's valence edge passes over one filled level for every 20 anions, which in oxides usually puts it 0.2 to 0.7 eV under the highest, and with nitrogen can put it further. Its conduction edge passes over up to as many empty levels that are spread over fewer than ten atoms.", "notes_on_the_results": {"caveats": ["Half or more of this design's stacks partly crystallised, so its mean barriers aren't those of a wholly amorphous insulator."], "why_null": "Most of this design's stacks have no gap, so charge can cross their interfaces and pin the line-up. The mean barriers are left null, as are those of each stack with no gap."}, "run_times": ["r²SCAN and HSE06 on the channel in our DFT code, 2 runs (3 to 12 atoms): 8 to 30 s each on 16 vCPUs (AMD EPYC, Intel Xeon).", "melt, quench and vibrations of the glass with PET-MAD, 6 runs (100 atoms): 963 to 1,903 s each on 4 vCPUs (AMD EPYC, Intel Xeon).", "r²SCAN relaxation of the glass in our DFT code, 6 runs (100 atoms): 380 to 931 s each on 16 vCPUs (AMD EPYC, Intel Xeon).", "levels of the glass in our DFT code, once with HSE06 and twice with dielectric-dependent PBE0, 6 runs (100 atoms): 345 to 885 s each on 16 vCPUs (AMD EPYC, Intel Xeon).", "melt and quench of the film with PET-MAD, 16 runs (122 atoms): 843 to 2,478 s each on 4 vCPUs (AMD EPYC, Intel Xeon).", "relaxation of the sheet on the film with PET-MAD and D3, 16 runs (158 atoms): 174 to 564 s each on 4 vCPUs (AMD EPYC, Intel Xeon).", "r²SCAN+rVV10 relaxation of the stack in our DFT code, 16 runs (158 atoms): 90 to 187 s each on 16 vCPUs (AMD EPYC, Intel Xeon)."]}